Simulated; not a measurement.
{"formula": "PbFeO(BO3)", "space_group": "Pnma", "property": "the elastic constants, and the bulk, shear and Young's moduli", "method": {"name": "small strains, starting from the crystal as relaxed in revPBE+D3", "program": "our DFT code", "run_in": "revPBE+D3", "as_run": ["Our DFT code strained the relaxed crystal, in revPBE+D3."], "by_quantity": ["bulk modulus: revPBE+D3, Hill's mean"], "in_general": "The cell is strained slightly along each independent direction, its atoms are relaxed, and the elastic constants are read from the stresses, in the ground state's own method and magnetic order. The moduli are Hill's means for a dense polycrystal at 0 K. They say how a perfect crystal gives at first, and nothing of when it yields or breaks. Our DFT code, VASP or ABINIT gives the forces and stresses, and our own scripts fit the constants to them. Outside our DFT code they also relax the atoms, and they correct VASP's stress for its cutoff."}, "notes": ["Our DFT code strained the relaxed crystal, in revPBE+D3."], "caution": "Some of these results are doubtful; see the notes after them.", "values": {"bulk_modulus_in_GPa": 69, "shear_modulus_in_GPa": 36, "Young's_modulus_in_GPa": 92}, "structure": {"cell": {"a": 6.627, "b": 5.956, "c": 8.802}, "sites": [["Pb", "4c", 0.0215, 0.25, 0.3498], ["Fe", "4a", 0, 0, 0], ["B", "4c", 0.282, 0.25, 0.7626], ["O", "4c", 0.2069, 0.25, 0.9099], ["O", "4c", 0.3866, 0.25, 0.3984], ["O", "8d", 0.1782, 0.5468, 0.1902]], "relaxed_in": "revPBE+D3", "starting_structure": "a measured one from the Crystallography Open Database"}, "notes_on_the_results": {"notes": ["Elastic constants in GPa (atoms relaxed under strains of about 1%, x along a and y in the plane of a and b): C₁₁ = 66.8, C₁₂ = 33.4, C₁₃ = 66.3, C₂₂ = 164, C₂₃ = 71.6, C₃₃ = 138, C₄₄ = 62.8, C₅₅ = 46.7, C₆₆ = 30.9.", "A polycrystal, by Hill's mean: bulk modulus 69.1 GPa, shear modulus 35.9 GPa, Young's modulus 91.8 GPa, Poisson's ratio 0.28. The crystal is so anisotropic that the mean is only a rough guide, since Reuss's and Voigt's bounds put the shear modulus between 30.6 and 41.3 GPa."], "on_the_method": {"caveats": ["D3's coefficients change steeply with this crystal's size, which may have given it a false cell, energy, modulus or magnetic order."]}}, "run_times": {"this_calculation": ["Our DFT code, revPBE+D3 relaxation in a fixed cell for the elastic constants, 7 runs (28 atoms, 630 k-points, spin-polarised): from 3.7 min (4 steps) to 35 min (8 steps) on 16 vCPUs, summing to 1.9 h.", "Our DFT code, revPBE+D3 single point for the elastic constants (28 atoms, 630 k-points, spin-polarised): 1.9 min on 16 vCPUs (AMD EPYC).", "Together these used 31 vCPU-hours."]}}